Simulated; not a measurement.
{"formula": "Sr2RhF7", "space_group": "P2_1/c", "property": "lattice thermal conductivity", "of": {"temperature_K": 600}, "method": {"name": "the phonons' Boltzmann equation with three-phonon, four-phonon and isotope scattering, and wave-like tunnelling between branches, on forces from r²SCAN", "program": "The DFT code, phono3py 4.13 and FourPhonon 1.3, with our own scripts for the force constants", "known_error": "In our tests near 300 K, some in PBEsol, crystals that were too anharmonic for this method or had imaginary modes came out at 0.3 to 4 times the measured value."}, "notes": ["The crystal is taken as perfectly ordered, and any mixing of its elements on one kind of site, as in a solid solution, would usually lower the conductivity, and greatly if their masses differ widely.", "An element's sites are numbered in the order in which the structure lists them.", "Wavevectors q are in the reciprocal axes of the conventional cell.", "The remaining notes are on the crystal's structure and ground state.", "In our tests on compounds of Rh, Ir, Pd, Pt or Au with oxygen or a halogen, the gap in r²SCAN was typically 30 to 50% narrower than HSE06's, which may itself be too wide."], "caution": "Some of these results are doubtful; see the notes after them.", "values": {"conductivity_W_per_m_K": null}, "structure": {"cell": {"a": 5.513, "b": 11.676, "c": 8.63, "beta": 90.76}, "sites": [["Sr", "4e", 0.2259, 0.0595, 0.1542], ["Sr", "4e", 0.2328, 0.7078, 0.054], ["Rh", "4e", 0.3121, 0.1327, 0.6796], ["F", "4e", 0.0128, 0.227, 0.7132], ["F", "4e", 0.1043, 0.6054, 0.5114], ["F", "4e", 0.1334, 0.5149, 0.1762], ["F", "4e", 0.2367, 0.1642, 0.4585], ["F", "4e", 0.3851, 0.5543, 0.8734], ["F", "4e", 0.4189, 0.1017, 0.8966], ["F", "4e", 0.4864, 0.7243, 0.313]], "relaxed_in": "r²SCAN", "starting_structure": "a calculated one from the Materials Project"}, "ground_state": {"method": "r²SCAN", "program": "dft", "energy_above_hull_meV_per_atom": 0, "magnetic_order": "none"}, "notes_on_the_results": {"notes": ["The conductivity isn't settled, since at 600 K the calculated widths of its phonons are on average 10.3% of their frequencies, and we trust this perturbation theory only up to 8%. The fitted force constants give no imaginary phonon.", "The solution itself came to 0.87 W/(m K), as a mean over directions. That and the figures below may be far off, and count as no values. In our tests, crystals that were too anharmonic mostly came out at 0.4 to 0.9 times their measured conductivities, but CuI at 4 times. The force constants were fitted to the forces in 70 randomly displaced supercells, with Born charges found by perturbation theory with r²SCAN.", "By direction, the solution came to 0.84 W/(m K) along a, 0.89 along b and 0.87 along c, and its principal values are 0.78, 0.89 and 0.93. The lowest lies 40° from a.", "The heat capacity is 2.86 MJ/(m³ K). In displacements as large as classical thermal motion's, the cubic forces are 27% of the harmonic ones. The strongest bonds set that figure, which says little of a loosely held atom. Over all the modes, most of which carry little heat, the phonons' widths are on average 10.3% of their frequencies. Four-phonon collisions make 22% of the scattering of those that carry the heat.", "Half of the heat is carried by phonons below 38 cm⁻¹, and nine tenths below 148, in a spectrum that reaches 568 and whose widest gap runs from 410 to 461. Half is carried by free paths of over 5.2 nm, in modes that hold 0.50% of the heat capacity. Half is carried by phonons that are faster than 2.2 km/s, and half by those that live longer than 1.9 ps. These medians follow whichever modes still carry the heat, so more scattering can raise them.", "By frequency, in steps of 50 cm⁻¹ from zero, the shares of the heat are 62, 23, 6, 2, 2, 1 and 1%, with 5% above 350. By branch, counted from the lowest at each wavevector, the first 6 carry 23, 28, 13, 4, 7 and 2%, and the other 114 together 23%.", "These are the 8 modes with the largest shares of the heat on this mesh of 105 wavevectors, each with its number of equivalent wavevectors, its frequency, speed and lifetime, and their joint share: branch 2 at q = (0, 0, 1/5), ×2, 22 cm⁻¹, 3.2 km/s, 7.6 ps, 5.1%; branch 3 at q = (1/7, 0, 0), ×2, 36 cm⁻¹, 4.1 km/s, 3.8 ps, 5.0%; branch 2 at q = (1/7, 0, 0), ×2, 24 cm⁻¹, 3.1 km/s, 6.4 ps, 4.7%; branch 2 at q = (0, 1/3, 0), ×2, 24 cm⁻¹, 2.5 km/s, 7.0 ps, 4.0%; branch 1 at q = (0, 0, 1/5), ×2, 19 cm⁻¹, 2.3 km/s, 10 ps, 3.7%; branch 5 at q = (0, 1/3, 1/5), ×4, 56 cm⁻¹, 3.9 km/s, 1.5 ps, 3.2%; branch 2 at q = (1/7, 1/3, 0), ×4, 34 cm⁻¹, 2.5 km/s, 2.8 ps, 2.5%; branch 2 at q = (0, 1/3, 1/5), ×4, 30 cm⁻¹, 2.5 km/s, 2.8 ps, 2.5%. The modes nearest Γ also stand for the longer waves that the mesh misses, so their shares, and those of the lowest frequencies, depend on the mesh. The four-phonon rates are sampled at random, so the lifetime and share of a mode that is scattered mostly that way can be far off.", "It would be 13% higher without four-phonon scattering, the same with one isotope of each element, and the same by relaxation times, which treat every collision as resisting the flow. Tunnelling between modes gives 61% of it, or 0.53 W/(m K), which is left out of the shares of the heat above. Our own correction for the longest sound waves, which phono3py's mesh samples poorly, gives 8% of the conductivity. In grains of 100 nm, whose walls scatter every phonon, it is 0.84 W/(m K), or 97% as much. That includes 0.53 W/(m K) of tunnelling, which was calculated again with the walls' scattering added to the modes' widths. Of the heat in those grains, tunnelling aside, half is carried below 43 cm⁻¹ and nine tenths below 164, and the lowest three branches carry 62%. With tunnelling, the conductivity within such a grain is 0.81 W/(m K) along a, 0.87 along b and 0.84 along c. Tunnelling isn't calculated again for the mean values without four-phonon scattering and with one isotope of each element, but is held at 0.53 W/(m K).", "By the fitted force constants, the lowest optical mode at Γ is 56 cm⁻¹, with 41% of its kinetic energy on F (11% on F6), 39% on Sr (28% on Sr1 and 11% on Sr2) and 20% on Rh; and the lowest mode of the waves that double the cell, at q = (0, 1/2, 0), is 32 cm⁻¹, moving the atoms mostly along a, with 44% of its kinetic energy on Sr (22% on Sr2 and 21% on Sr1), 33% on F and 24% on Rh. Under 40 cm⁻¹ the fit can be off by tens of cm⁻¹, and can hide a weak instability. A mode can be low because its atoms are heavy, so these shares needn't show which atom is held most loosely.", "At 600 K its phonons are strongly damped. Heat then also shifts their frequencies, which is left out, and can change the value by a third or more.", "A separate calculation of its harmonic spectrum, by frozen waves, found no imaginary mode at its own wavevectors."]}, "run_times": {"this_property": ["Drawing of randomly displaced supercells: 7 s on 4 vCPUs (AMD EPYC).", "r²SCAN single point, 74 runs: from 11 s (120 atoms, 2 k-points) to 79 s (200 atoms, 4 k-points) on 16 vCPUs (AMD EPYC), summing to 33 min.", "r²SCAN DFPT permittivity and Born charges with their ground state (40 atoms, 36 k-points, further k-points of its own for the field's response): 59 s on 16 vCPUs (AMD EPYC).", "phono3py and FourPhonon, phonon Boltzmann transport with three-phonon scattering and randomly sampled four-phonon processes, after a fit of force constants to given forces (40 atoms, 105 three-phonon q-points): 17 min on 16 vCPUs (AMD EPYC).", "Together these used 14 vCPU-hours."]}}